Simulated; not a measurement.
{"formula": "BiInTe2", "space_group": "R3m", "property": "point defect", "of": {"defect": "Mn on Bi's site"}, "method": {"name": "HSE06 supercell at one k-point, with the atoms held where r²SCAN+rVV10 left them after a search in PBEsol, and corrected for its size", "program": "VASP 6.6.1, with our DFT code for the band gap and the permittivities, and pydefect 0.10.1 for the correction", "known_error": "Twelve levels of V to Ni in five semiconductors, none an oxide or halide, lay 0.2 eV too near the valence band on average and up to 0.75; those tests had no host whose gap r²SCAN closes."}, "notes": ["Where Mn has a partly filled d or f shell, its levels are less sure, since its structures and spins come from semilocal functionals, and a hybrid too can misplace such a shell.", "Only the nearest neighbours are listed, so longer bonds may be left out."], "caution": "Some of these results are doubtful; see the notes after them.", "values": {"host_band_gap_eV": 0.15, "stable_charges": [0, -1], "further_charges_may_be_stable": true, "transition_levels": [{"charges": "0/-1", "above_valence_band_eV": null, "below_conduction_band_eV": null}]}, "structure": {"cell": {"a": 4.412, "c": 24.324}, "sites": [["Bi", "3a", 0, 0, 0], ["In", "3a", 0, 0, 0.1724], ["Te", "3a", 0, 0, 0.4075], ["Te", "3a", 0, 0, 0.5879]], "relaxed_in": "r²SCAN+rVV10", "starting_structure": "a calculated one from the Alexandria database"}, "ground_state": {"method": "r²SCAN+rVV10", "program": "our DFT code", "energy_above_hull_meV_per_atom": 90, "magnetic_order": "none"}, "notes_on_the_results": {"notes": ["The perfect crystal gains by a distortion that a defect or a carrier set off in another calculation, so it is probably unstable at 0 K, and these numbers are for the undistorted form.", "Charges from +4 to −2 were calculated, in a supercell of 48 atoms whose images lie 12.3 Å apart. There, at one mean-value k-point, away from Γ, VASP relaxed 41 defect structures with PBEsol, and then, with r²SCAN+rVV10, the best at each charge that the defect held. A relaxation stops, often at its first step in the second functional, once it is predicted to gain under 4 meV more in the first or 8 meV in the second, and that gain is counted. One that runs out of steps may have up to 50 meV left. The size correction (after Kumagai and Oba) uses a static permittivity of 74 to 154 by axis, from our DFT code's perturbation theory with r²SCAN. That functional gives this crystal next to no gap, so the permittivity is a rough one, from a coarse k-mesh that avoids the points of high symmetry.", "VASP then ran HSE06 on five of the defect's structures and on the perfect cell, with the atoms held. Those are the states that were stable in r²SCAN or might become so, with any other spin that lay lowest in PBEsol but that neither of the two could hold, and the hybrid hasn't tested any other charge. The valence-band top is the perfect cell's highest level, moved by r²SCAN's step from its k-point to the true top, and the gap of 0.1 eV is HSE06's by our DFT code. Spin–orbit coupling is left out, and may narrow that gap by up to about 1 eV.", "As the Fermi level rises through the gap, the defect's charge goes from 0 to −1. (0/−1) isn't settled: at a charge of 0, a further hole may well be held like the one before it, but this method can't show by how much. It isn't known whether the defect can turn positive.", "Counting from the valence-band top, the study from r²SCAN+rVV10's energies, in the same gap, has (0/−1) not settled.", "At a charge of −1, with five unpaired electrons and 98% of the atoms' spin on one Mn, it has 6 Te at 2.93 to 3.01 Å, where Bi had 6 Te at 3.12 to 3.19 Å.", "In HSE06 some of the charge is in a band at a charge of +4, +2, 0 and −2, so those are left out.", "These further numbers aren't settled. A state at a charge of 0 isn't counted, since some of the charge is in a band. If it is counted, then by HSE06's own states, at +4, +2, 0, −1 and −2, (0/−1) lies 0.28 eV inside the valence band. The energy of so spread a hole depends on the cell. At its one k-point, the perfect crystal's highest filled level lies 0.43 eV below the valence-band top, and the hole gains up to 0.08 eV by exchange with itself.", "In r²SCAN+rVV10 the crystal's bands meet or nearly do, so its step to the valence-band top is rough.", "The remaining notes are on the crystal's structure and ground state.", "Another structure of this formula, one built by analogy with a form of TlBiTe₂, in space group R-3m, lies 45 meV per atom below the crystal.", "The ground state's bands, in r²SCAN+rVV10, touch or overlap only slightly, and that functional can close a real gap."]}, "run_times": {"this_property": ["Our DFT code, r²SCAN single point, 2 runs (4 atoms): 5 s (75 k-points) and 28 s (1,728 k-points) on 4 vCPUs (AMD EPYC).", "Our DFT code, r²SCAN single point with band energies, 3 runs (4 atoms): from 10 s (392 k-points, bands at 11 k-points) to 20 s (392 k-points, bands at 181 k-points) on 4 vCPUs, summing to 42 s.", "Our DFT code, r²SCAN single point with band energies (4 atoms, 392 k-points, bands at 612 k-points): 17 s on 16 vCPUs (AMD EPYC).", "Our DFT code, HSE06 single point with band energies, 3 runs (4 atoms, 108 k-points): from 23 s (bands at 3 k-points) to 55 s (bands at 6 k-points) on 16 vCPUs (Intel Xeon), summing to 1.9 min.", "Our DFT code, r²SCAN DFPT permittivity and Born charges with their ground state (4 atoms, 64 k-points): 2.5 min on 4 vCPUs (Intel Xeon).", "Our DFT code, r²SCAN DFPT Γ-point phonons with their ground state (4 atoms, 64 k-points): 5.5 min on 4 vCPUs (Intel Xeon).", "pydefect, finite-size charge corrections, 48 runs: 2 to 3 s each on 4 vCPUs, summing to 1.8 min.", "Its runs, timed or not, include those on the perfect crystal, and the semilocal search for the defect's structures."]}}